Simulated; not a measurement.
{"formula": "Sr2CoN2", "space_group": "I4/mmm", "property": "phonon spectrum", "method": {"name": "harmonic phonons by finite displacements in r²SCAN", "program": "The DFT code for the forces and phonopy 4.13 for the interpolation, with our own scripts for the force constants and sums", "known_error": "In our tests of r²SCAN on magnetic insulators, mostly with a U, the highest optical frequency at Γ, without any longitudinal shift, was typically 1% from the measured one and at worst 35% (17 crystals), and the entropy, which lacks the spins' part, up to 22% too low (4)."}, "notes": ["The force constants are from frozen waves at 6 distinct wavevectors, on a superlattice that is at least 7 Å across.", "Its magnetic state has less symmetry than its space group, as has any distortion that comes with it, which can split modes, and where it makes two kinds of one named point, the softer is listed.", "The LO–TO splitting is from Born charges and ε∞ found by perturbation theory with PBEsol+U, on the crystal as relaxed in PBEsol+U, with a U of 3.32 eV on Co, so the longitudinal modes and the highest frequency are less sure than the rest.", "The optical frequencies at Γ are without the shift of the longitudinal modes.", "On a superlattice under 10 Å across the displacements may be off by 5% or more, since it has few of the long waves on which they rest.", "The sums over the modes are given whether or not the crystal survives to each temperature, and leave out anharmonicity, thermal expansion and the spins' part.", "An instability between the calculated wavevectors could be missed, as could a weak one to a uniform strain.", "The Debye temperature is that of a Debye spectrum with the same mean frequency, and can lie far from the usual one, which rests on the sound waves.", "The dispersion's lines are in the reciprocal axes of the conventional cell, and run from Γ up to the wave that doubles the primitive cell. A point with * is interpolated, which is least sure for the lowest branches, and can make a real mode imaginary. At ζ = 0 the longitudinal modes have their shift for that direction. On a superlattice under 10 Å across, a low mode with * can be off by half or more, as one was in our test of HfVGe. The moments make some equivalent directions unlike. Each line is only one of those, and its indices don't say which.", "Wavevectors q are in the reciprocal axes of the conventional cell.", "The remaining notes are on the crystal's structure and ground state.", "r²SCAN can choose the wrong magnetic order, or give one to a crystal that really has none."], "caution": "The crystal's structure or ground state is in some doubt; see the notes after the results.", "structure": {"cell": {"a": 3.829, "c": 12.648}, "sites": [["Sr", "4e", 0, 0, 0.3484], ["Co", "2a", 0, 0, 0], ["N", "4e", 0, 0, 0.1402]], "relaxed_in": "r²SCAN", "starting_structure": "a calculated one from the Materials Project"}, "values": {"has_imaginary_modes": false, "highest_frequency_cm-1": 797, "optical_frequencies_at_gamma_cm-1": [113, 113, 158, 160, 170, 188, 230, 230, 249, 260, 707, 735], "highest_longitudinal_frequency_at_gamma_cm-1": 797, "frequencies_at_zone_boundary_cm-1": {"q = (0, 0, 1)": [60, 61, 80, 80, 142, 151, 163, 165, 190, 218, 220, 262, 273, 751, 790], "q = (1/2, 1/2, 0)": [92, 107, 112, 133, 144, 159, 166, 167, 176, 262, 275, 295, 308, 698, 710], "q = (1/2, 0, 1/2)": [100, 106, 110, 112, 137, 148, 151, 178, 190, 249, 281, 350, 351, 707, 716]}, "dispersion_cm-1": {"(ζ, 0, 0)": {"ζ = 0": [0, 0, 0, 113, 113, 160, 170, 180, 188, 230, 230, 260, 343, 707, 735], "ζ = 1/4*": [61, 67, 100, 114, 133, 145, 156, 182, 187, 240, 269, 295, 352, 706, 723], "ζ = 1/2*": [106, 107, 109, 109, 139, 147, 148, 182, 188, 249, 281, 350, 351, 707, 716], "ζ = 3/4*": [84, 97, 99, 102, 150, 154, 157, 171, 174, 233, 278, 301, 303, 721, 755], "ζ = 1": [60, 61, 80, 80, 142, 151, 163, 165, 190, 218, 220, 262, 273, 751, 790]}, "(ζ, ζ, 0)": {"ζ = 0": [0, 0, 0, 113, 113, 159, 170, 183, 188, 230, 230, 255, 346, 707, 735], "ζ = 1/8*": [42, 49, 76, 116, 126, 156, 161, 183, 184, 251, 252, 263, 346, 707, 729], "ζ = 1/4*": [78, 80, 119, 131, 135, 147, 161, 173, 182, 276, 277, 284, 338, 707, 715], "ζ = 3/8*": [91, 100, 116, 126, 153, 160, 162, 167, 174, 272, 279, 296, 320, 703, 709], "ζ = 1/2": [92, 107, 112, 133, 144, 159, 166, 167, 176, 262, 275, 295, 308, 698, 710]}, "(0, 0, ζ)": {"ζ = 0": [0, 0, 0, 113, 113, 158, 160, 170, 230, 230, 239, 249, 260, 735, 797], "ζ = 1/4*": [17, 17, 43, 109, 109, 159, 161, 169, 227, 228, 234, 252, 263, 737, 796], "ζ = 1/2*": [34, 34, 83, 100, 100, 161, 163, 165, 220, 223, 224, 257, 267, 743, 794], "ζ = 3/4*": [51, 51, 88, 88, 119, 160, 163, 164, 201, 220, 221, 261, 271, 749, 791], "ζ = 1": [60, 61, 80, 80, 142, 151, 163, 165, 190, 218, 220, 262, 273, 751, 790]}}, "density_of_states": {"bin_width_cm-1": 40, "percent_of_modes": [0, 3, 20, 20, 16, 1, 11, 8, 6, 0, 0, 0, 0, 0, 0, 0, 0, 9, 4, 1]}, "mean_frequency_cm-1": 254, "mean_frequency_by_element_cm-1": {"Sr": 133, "Co": 202, "N": 400}, "debye_temperature_of_the_mean_frequency_K": 487, "widest_gap_cm-1": 340, "branch_groups": [{"branches": 13, "range_cm-1": [0, 358], "kinetic_energy_percent": {"Sr": 46, "N": 33, "Co": 21}}, {"branches": 2, "range_cm-1": [698, 797], "kinetic_energy_percent": {"N": 85, "Co": 14}}], "zero_point_energy_meV_per_atom": 47.2, "vibrational_free_energy_meV_per_atom": {"50 K": 47, "100 K": 44, "200 K": 29, "298 K": 5, "600 K": -109, "1000 K": -318}, "vibrational_entropy_J_per_K_mol_atoms": {"50 K": 2.2, "100 K": 8.5, "200 K": 19.7, "298 K": 27.8, "600 K": 43.7, "1000 K": 56.1}, "isochoric_heat_capacity_J_per_K_mol_atoms": {"50 K": 5.4, "100 K": 12.9, "200 K": 19.0, "298 K": 21.4, "600 K": 23.8, "1000 K": 24.5}, "isochoric_specific_heat_at_298_K_J_per_g_K": 0.408, "mean_on_site_force_constant_N_per_m": {"Sr": 100, "Co": 249, "N": 167}, "rms_displacement_along_one_axis_at_298_K_Å": {"Sr": 0.082, "Co": 0.086, "N": 0.092}, "rms_displacement_along_one_axis_at_0_K_Å": {"Sr": 0.04, "Co": 0.045, "N": 0.063}, "rms_displacement_by_axis_at_298_K_Å": {"Sr": {"c": 0.081, "perpendicular to c": 0.083}, "Co": {"c": 0.073, "perpendicular to c": 0.092}, "N": {"c": 0.079, "perpendicular to c": 0.098}}}, "ground_state": {"method": "r²SCAN", "program": "dft", "energy_above_hull_meV_per_atom": 0, "magnetic_order": "antiferromagnetic"}, "notes_on_the_results": {"notes": ["The zone's boundary is listed only where a wave doubles the cell. The softest mode there has 88% of its kinetic energy on Sr and 12% on N, and moves the atoms mostly perpendicular to c. Sr moves furthest.", "The forces are those of its calculated antiferromagnetic order at 0 K.", "The remaining notes are on the crystal's structure and ground state.", "Without a U, the gap in r²SCAN of a compound with moments on an open d shell can be several times too narrow."]}, "run_times": {"this_property": ["r²SCAN single point, 49 runs (spin-polarised): from 15 s to 1.7 min (both of those: 10 atoms, 288 k-points) on 16 vCPUs (AMD EPYC), summing to 41 min.", "PBEsol+U single point, 5 runs (10 atoms, spin-polarised): from 6 s (60 k-points) to 16 s (225 k-points) on 4 vCPUs (AMD EPYC), summing to 44 s.", "PBEsol+U search for the lowest filling of the orbitals, 2 runs (10 atoms, 16 k-points, spin-polarised, light settings): 3 to 10 s each on 4 vCPUs (AMD EPYC).", "PBEsol+U relaxation (10 atoms, 60 k-points, spin-polarised, 5 steps): 16 s on 4 vCPUs (AMD EPYC).", "PBEsol+U single point with band energies (10 atoms, 225 k-points, bands at 87 k-points, spin-polarised): 12 s on 16 vCPUs (AMD EPYC).", "PBEsol+U single point with band energies (10 atoms, 225 k-points, bands at 5 k-points, spin-polarised): 14 s on 4 vCPUs (AMD EPYC).", "PBEsol+U DFPT permittivity and Born charges with their ground state (10 atoms, 135 k-points, 240-point k-mesh for the field's response in a reduced basis, 1,440-point k-mesh for the sum of the electric susceptibility, spin-polarised): 3.2 min on 16 vCPUs (AMD EPYC).", "phonopy, phonon spectrum and thermal properties from given force constants (5 atoms): 2 s on 4 vCPUs (AMD EPYC).", "phonopy, phonon density of states from given force constants (5 atoms): 2 s on 4 vCPUs (AMD EPYC).", "phonopy, phonon dispersion from given force constants (5 atoms): 1 s on 4 vCPUs (AMD EPYC).", "Together these used 12 vCPU-hours."]}}